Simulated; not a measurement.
{"step": "SiBrCl* → SiCl* + Br*", "face": "C49-TiSi₂(021)", "about": "Part of a network of reactions for the thermal atomic layer deposition of TiSi2 on itself. The slab was cut from the crystal at rev-vdW-DF2's lattice (a = 3.537, b = 13.585, c = 3.572 Å), and is 8.6 Å thick, with its lowest 56% of atoms held and Si outermost. In rev-vdW-DF2 it had the lowest surface energy, by only 0.1%, of 34 endings of 9 low-index faces that aren't polar, each in its smallest cell, at chemical potentials midway between those of the film's equilibria with its two neighbouring solids. In rev-vdW-DF2's tests of this slab with Cl, CO and an adatom, a finer k-mesh than the energies' moved an energy of adsorption by up to 0.010 eV (0.7%), a wider cell (where the site was the same) by 0.01 eV (0.8%), and more held layers by 0.04 eV (3.3%), where the percentages are of those energies' mean size. By rev-vdW-DF2's static energies this ending would take up more Si even at the film's Si-poor limit, so a lone fragment here binds to a face that would probably be partly covered. The solid TiSi2 of a cycle's reactions is the usual form, against which this one's static energy is -0.015 eV an atom in rev-vdW-DF2. The film is taken to be this form of the crystal, though it may grow in another, or be amorphous.", "method": "Plane-wave PAW DFT in our DFT code. rev-vdW-DF2 made the structures and vibrations, from starts that learned potentials proposed, and r²SCAN+rVV10, optB88-vdW and RPBE are single points on those structures. optB88-vdW is close kin to rev-vdW-DF2, so their agreement shows little, and RPBE has no dispersion, so it binds large fragments too weakly. A star marks what is adsorbed. Each fragment is alone in its cell on a clean face, where a film that grows is crowded and rough. Energies are electronic, with no zero-point energy unless they say so. The slab is Ti30Si60, with its lowest 50 atoms held, in a cell of 1.36 nm² by 25 Å, with a dipole correction. Its k-mesh is 2×2 shifted for structures and 3×3 for energies, which are extrapolated from a Gaussian smearing of 0.2 eV. Each energy had a search for lower electronic states. rev-vdW-DF2's also tested for a magnet, and the other methods have spin only where it found one. Wavenumbers are with the slab held still, so by the reduced mass the stretch of a bond to one of its atoms is too low, by up to about half where that atom is much the lighter. Reactants and products are each at their lowest found, and apart, from runs that aren't among those timed here. Atoms count as bonded within 1.22 times the sum of their covalent radii plus 0.1 Å, and hollows of different stacking aren't told apart.", "search": "The learned potential PET-MAD began 18 scans and 40 guesses with the bonds half made, and refined the lowest, which it also tried at 24 other places. Another learned potential climbed from 32 copies of the lowest tops. DFT tried 3 of the lowest paths, and a lower one may exist. Moves between sites and conformers are taken to be faster than the step. One calculator jumped between all these structures, which is the likely cause of any warning on its trajectory's energy.", "known_errors": ["Against 15 barriers of small molecules on Ru, Rh, Ir and NiAl, derived from measurements (three are those of functionals that match molecular beams, one of them RPBE), the mean absolute error was 0.41 eV (46% of the mean size) in rev-vdW-DF2, 0.50 (55%) in r²SCAN+rVV10, 0.35 (39%) in optB88-vdW and 0.16 (18%) in RPBE. On average rev-vdW-DF2 put the 7 from the gas 0.56 eV (77%) too low, the 5 splittings on the surface 0.29 eV (31%) too low and the 3 recombinations 0.28 eV (22%) too high. In rev-vdW-DF2, 29 differences between them of over 0.2 eV (0.87 on average) were 58% off, and 86% had the right sign. So rev-vdW-DF2 missed our pass mark (0.2 eV and 25%, with differences under 50% off and 85% right in sign). RPBE met it. Trends between faces are barely tested. No measured case had a halogen, a precursor or a large ligand, or was on Mo or a silicide.", "A random 162 steps were searched again on PET-MAD alone, about three times as hard and from another seed. In rev-vdW-DF2 its top was over 0.1 eV lower (about 14% of a typical barrier) in 24, and that much higher in 11. Only 10 of the lower ones were converged saddles that lead to the products, and those were at most 0.5 eV lower.", "As a test of the program alone, VASP made r²SCAN+rVV10 single points on the same structures for 1099 steps of smaller fragments without spin. Its barriers differed from our DFT code's by a mean 0.004 eV (0.6% of their mean size), and by at most 0.03."], "outcome": "On the lowest proposed path DFT found no saddle, and its start relaxed straight to the products. The top is no stationary point: DFT relaxed it with its reacting coordinates held where PET-MAD's path was highest, and with springs on any other bond within the adsorbate that was about to part.", "top_above_the_reactants_eV": {"rev-vdW-DF2": 0.08, "r²SCAN+rVV10": 0.14, "optB88-vdW": 0.1, "RPBE": 0.34, "range": "0.26 eV, 158% of their mean size (0.06 eV without RPBE)"}, "reaction_energy_eV": {"rev-vdW-DF2": -0.79, "r²SCAN+rVV10": -0.81, "optB88-vdW": -0.67, "RPBE": -0.63, "range": "0.18 eV, 25% of their mean size (0.14 eV without RPBE)", "signs": "agree"}, "rates": {"about": "By transition-state theory, at kT/h over the highest in free energy of the top and the two sides, with no tunnelling, diffusion or count of equivalent paths. Where two fragments meet, a constant is per site, and is to be multiplied by both coverages. The adsorbate's atoms vibrate harmonically on a rigid slab, with imaginary modes and those under 50 cm⁻¹ raised to that, which understates the entropy of what is loosely bound.", "°C": [200, 300, 400], "forward": {"rev-vdW-DF2_zero_point_change_to_the_top_eV": -0.01, "rev-vdW-DF2_prefactor_over_the_top_at_300_°C_per_s": "2.6e+12", "log10_rate_constant_per_s": {"rev-vdW-DF2": [11.7, 11.9, 12.0], "r²SCAN+rVV10": [11.1, 11.3, 11.5], "optB88-vdW": [11.5, 11.6, 11.8], "RPBE": [8.9, 9.5, 10.0], "range": [2.8, 2.4, 2.0], "range_without_RPBE": [0.6, 0.6, 0.5]}}, "backward": {"rev-vdW-DF2_zero_point_change_to_the_top_eV": 0.0, "rev-vdW-DF2_prefactor_over_the_top_at_300_°C_per_s": "3.1e+12", "log10_rate_constant_per_s": {"rev-vdW-DF2": [3.3, 4.9, 6.1], "r²SCAN+rVV10": [2.4, 4.2, 5.4], "optB88-vdW": [4.3, 5.7, 6.8], "RPBE": [2.2, 4.0, 5.3], "range": [2.1, 1.7, 1.5], "range_without_RPBE": [1.9, 1.5, 1.4]}}}, "in_rev-vdW-DF2": {"apart": {"SiBrCl*": "Si to 2 Si", "Br*": "Br to 1 Si and 1 Ti", "SiCl*": "Si to 4 Si and 2 Ti"}, "along_the_path": {"top": {"eV_against_the_top_on_the_structures_mesh": 0.0, "parting_Si2–Br3_Å": 2.72, "bonded": "Si to 2 Si and 1 Ti; Br to 1 Si and 2 Ti"}, "after": {"eV_against_the_top_on_the_structures_mesh": -0.17, "parting_Si2–Br3_Å": 3.65, "bonded": "Si to 2 Si and 1 Ti; Br to 1 Si and 2 Ti"}}, "at_the_top": {"bonds_to_the_slab_Å": {"Si2–Si(s)": [2.32, 2.32], "Si2–Ti(s)": [2.98], "Br3–Ti(s)": [2.8, 2.8], "Br3–Si(s)": [2.86]}, "own_bonds_Å": {"Cl1–Si2": 2.07, "Si2–Br3": 2.72}, "bader_charge_e": -0.6, "bader_charges_e": {"Cl1": -0.72, "Si2": 0.68, "Br3": -0.55}, "work_function_eV": {"clean": 4.95, "with_it": 4.91}, "d_band_centre_of_the_bonded_atoms_when_clean_eV": 1.01, "largest_move_of_a_slab_atom_Å": 1.17, "wavenumbers_cm-1": "7 64 64 83 89 133 170 316 524", "structure_Å": "Cl1 0.00 0.00 3.00; Si2 0.39 0.45 1.01; Br3 2.17 2.50 1.15; Ti(s) -0.81 -0.93 -1.34; Si(s) -1.04 1.64 -0.38; Si(s) 1.77 -0.81 -0.38; Ti(s) 0.78 3.58 -1.02; Ti(s) 3.43 1.27 -1.02; Si(s) 3.96 4.56 0.31"}}, "notes": ["Another path has a saddle in rev-vdW-DF2, at +0.12 eV from this top."], "notes_on_the_results": {"doubts": ["The top moves an atom of the slab by 1.17 Å, so it doesn't simply lie on the face as that was cut."]}, "run_times": ["a search for a fragment's poses with the learned potential PET-MAD (93 atoms): 301 s on 16 vCPUs (AMD EPYC).", "a search for a step's saddles with the learned potential PET-MAD (93 atoms): 910 s on 16 vCPUs (AMD EPYC).", "rev-vdW-DF2 search for a saddle and its ends in our DFT code, with the learned potential PET-MAD choosing the steps (93 atoms): 757 s on 16 vCPUs (AMD EPYC).", "rev-vdW-DF2 relaxation of a slab in our DFT code (90 atoms): 52 s on 16 vCPUs (Intel Xeon).", "rev-vdW-DF2 single point on a slab in our DFT code, with a search for lower electronic states, 3 runs (90 to 93 atoms): 31 to 283 s each on 16 vCPUs (AMD EPYC, Intel Xeon).", "r²SCAN+rVV10 single point on a slab in our DFT code, with a search for lower electronic states, 2 runs (90 to 93 atoms): 119 to 227 s each on 16 vCPUs (AMD EPYC, Intel Xeon).", "optB88-vdW single point on a slab in our DFT code, with a search for lower electronic states, 2 runs (90 to 93 atoms): 33 to 59 s each on 16 vCPUs (AMD EPYC).", "RPBE single point on a slab in our DFT code, with a search for lower electronic states, 2 runs (90 to 93 atoms): 44 to 50 s each on 16 vCPUs (AMD EPYC).", "searches for saddles and their ends with a learned potential, and not DFT (93 atoms): 21 s on one shared H100.", "rev-vdW-DF2 force constants of an adsorbate by finite differences in our DFT code (93 atoms): 341 s on 16 vCPUs (AMD EPYC)."]}